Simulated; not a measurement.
{"formula": "CsBeCrS3", "space_group": "Cmcm", "property": "electric field gradients and quadrupole couplings", "method": {"name": "r²SCAN", "program": "dft", "known_error": "In our tests on 74 crystals, none a known magnet or with a U, 83 quadrupole couplings lay typically 10% from the measured ones, but small ones can be far off, and in four salts with nearly degenerate d orbitals Fe's Mössbauer splittings were mostly 1.6 to 3 times too large."}, "notes": ["The gradients are for atoms at rest. Vzz is the tensor's principal value of largest size. A coupling is the size of eQVzz/h, for the isotope's tabulated quadrupole moment Q (Stone, IAEA, INDC(NDS)-0833, 2021). A site's number counts its element's sites in the structure's order.", "The gradients are those of the magnetic state, whose order, uneven filling of the orbitals or slight distortion can give a site a gradient or an asymmetry that the structure's symmetry forbids. Where it makes a site's atoms differ, the largest is given. An NQR line leaves out the hyperfine field of that order, which would split it.", "The remaining notes are on the crystal's structure and ground state.", "r²SCAN can choose the wrong magnetic order, or give one to a crystal that really has none."], "caution": "Some of these results are doubtful; see the notes after them.", "values": {"sites": {"Cs": {"Vzz_1e21_V_per_m2": -10.4, "asymmetry": 0.94, "isotope": "133Cs", "quadrupole_coupling_size_MHz": 0.861, "highest_NQR_line_MHz": 0.167}, "Be": {"Vzz_1e21_V_per_m2": -0.26, "asymmetry": 0.45, "isotope": "9Be", "quadrupole_coupling_size_MHz": 0.33, "highest_NQR_line_MHz": 0.17}, "Cr": {"Vzz_1e21_V_per_m2": 3.49, "asymmetry": 0.32, "isotope": "53Cr", "quadrupole_coupling_size_MHz": 12.7, "highest_NQR_line_MHz": 6.44}, "S1": {"Vzz_1e21_V_per_m2": 5.25, "asymmetry": 0.99, "isotope": "33S", "quadrupole_coupling_size_MHz": 8.82, "highest_NQR_line_MHz": 5.08}, "S2": {"Vzz_1e21_V_per_m2": 2.36, "asymmetry": 0.56, "Vzz_axis": "along a", "isotope": "33S", "quadrupole_coupling_size_MHz": 3.95, "highest_NQR_line_MHz": 2.08}}}, "structure": {"cell": {"a": 3.611, "b": 15.368, "c": 9.458}, "sites": [["Cs", "4c", 0, 0.2594, 0.25], ["Be", "4c", 0, 0.5333, 0.25], ["Cr", "4a", 0, 0, 0], ["S", "4c", 0, 0.9531, 0.25], ["S", "8f", 0, 0.3997, 0.5593]], "relaxed_in": "r²SCAN", "starting_structure": "a calculated one from the Open Quantum Materials Database"}, "ground_state": {"method": "r²SCAN", "program": "dft", "energy_above_hull_meV_per_atom": 0, "magnetic_order": "antiferromagnetic"}, "notes_on_the_results": {"notes": ["By Löwdin's projections, S1's p orbital along the axis of Vzz holds 1.51 electrons, and the two across it 1.55 each on average; S2's p orbital along the axis of Vzz holds 1.55 electrons, and the two across it 1.56 each on average. These counts move charge from anions to cations, so they compare only between sites with like neighbours, and to about 0.03 electron. In our tests an imbalance of under 0.2 electron followed the gradient poorly.", "Where the asymmetry is near 1, Vzz's sign and axis say little.", "The remaining notes are on the crystal's structure and ground state.", "Without a U, the gap in r²SCAN of a compound with moments on an open d shell can be several times too narrow."]}, "run_times": {"this_property": ["r²SCAN single point with electric field gradients (12 atoms, 160 k-points, spin-polarised): 9 s on 16 vCPUs (AMD EPYC).", "r²SCAN single point (12 atoms, 160 k-points, spin-polarised): 20 s on 16 vCPUs (Intel Xeon).", "Together these used 7.7 vCPU-minutes."]}}